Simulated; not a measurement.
{"formula": "Al(NO3)3·6H2O", "space_group": "C2/c", "property": "effective masses", "method": {"name": "r²SCAN+rVV10 without spin–orbit coupling or phonons, as the bare bands' conductivity masses, averaged over each edge's carriers at 300 K", "program": "The DFT code and BoltzTraP2 26.3.1"}, "notes": ["A carrier's mass is the harmonic mean over directions.", "The distance to the next band is the least at one k-point, among the states within 0.1 eV of the edge.", "A density-of-states mass gives the effective density of states at 300 K, and can lie under the conductivity mass where a band isn't parabolic.", "Values are capped at 50 mₑ. A heavier mass is only rough, and the interpolation's noise can make it far too light.", "The remaining notes are on the crystal's structure and ground state.", "In a crystal of molecules, the gap in r²SCAN+rVV10 was typically 35 to 45% narrower than by G₀W₀ in our tests."], "caution": "The crystal's structure or ground state is in some doubt; see the notes after the results.", "structure": {"cell": {"a": 10.779, "b": 12.049, "c": 8.557, "beta": 93.15}, "sites": [["N", "4e", 0, 0.0433, 0.25], ["N", "8f", 0.153, 0.3939, 0.5215], ["H", "8f", 0.0305, 0.3103, 0.9196], ["H", "8f", 0.1202, 0.3675, 0.7944], ["H", "8f", 0.1057, 0.0979, 0.8938], ["H", "8f", 0.1281, 0.2162, 0.2445], ["H", "8f", 0.1903, 0.336, 0.2605], ["H", "8f", 0.2087, 0.0436, 1.0137], ["Al", "4c", 0.25, 0.25, 0], ["O", "4e", 0, 0.9376, 0.25], ["O", "8f", 0.1053, 0.2996, 0.5071], ["O", "8f", 0.0824, 0.0933, 0.329], ["O", "8f", 0.1164, 0.316, 0.884], ["O", "8f", 0.1368, 0.4519, 0.6397], ["O", "8f", 0.1664, 0.1139, 0.9824], ["O", "8f", 0.1673, 0.2761, 0.1861], ["O", "8f", 0.2177, 0.4306, 0.4149]], "relaxed_in": "r²SCAN+rVV10", "starting_structure": "a measured one from the Crystallography Open Database"}, "values": {"electron_mass_mₑ": 11, "electron_masses_by_direction_mₑ": {"at 9° from c": 5.8, "along b": 16, "at 9° from the normal to the bc plane": 35}, "electron_density_of_states_mass_mₑ": 9.0, "effective_density_of_conduction_states_at_300_K_per_cm3": 6.7e+20, "conduction_bottom_at": "Γ", "distance_to_the_next_conduction_band_eV": 0.0, "hole_mass_mₑ": "over 50", "hole_masses_by_direction_mₑ": {"at 3° from [101]": 29, "along b": "over 50", "at 10° from [10−1]": "over 50"}, "hole_density_of_states_mass_mₑ": 22, "effective_density_of_valence_states_at_300_K_per_cm3": 2.6e+21, "valence_top_at": "Γ", "distance_to_the_next_valence_band_eV": 0.0}, "ground_state": {"method": "r²SCAN+rVV10", "program": "dft", "energy_above_hull_meV_per_atom": 0, "magnetic_order": "none"}, "notes_on_the_results": {"notes": ["Holes, whose edge lies at Γ: 28.9 mₑ at 3° from [101], 110 along b and 220 at 10° from [10−1], with a harmonic mean of 62. Their density-of-states mass, with all bands and valleys, is 22.2 mₑ. At the edge's own wavevector, the next band lies 0.06 eV lower. Among the states within 0.1 eV of the edge, that vertical distance falls to zero.", "The remaining notes are on the crystal's structure and ground state.", "Its volume ends 7% smaller and its cell's a ends 7% shorter than in the measured structure from which it began. The calculation leaves out thermal and zero-point expansion."], "on_the_method": {"known_error": "We have no test on crystals of molecules or on bands as narrow as its electrons' and holes', whose masses depend strongly on the functional, and whose real carriers often hop as small polarons."}}, "run_times": {"this_property": ["r²SCAN+rVV10 single point with band energies, 6 runs (62 atoms, 24 k-points): from 6 s (bands at 7 k-points) to 2.2 min (bands at 320 k-points) on 16 vCPUs, summing to 5.6 min.", "BoltzTraP2, band interpolation and Boltzmann transport (62 atoms, 12 bands, 206 irreducible k-points): 4 s on 4 vCPUs (Intel Xeon).", "Together these used 90 vCPU-minutes."]}}